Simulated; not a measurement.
{"formula": "FeSeBr7", "space_group": "Pc", "property": "electric field gradients and quadrupole couplings", "method": {"name": "r²SCAN+U+rVV10 (U = 2.5 eV on Fe)", "program": "dft", "known_error": "In our tests on 74 crystals, none a known magnet or with a U, 83 quadrupole couplings lay typically 10% from the measured ones, but small ones can be far off, and in four salts with nearly degenerate d orbitals Fe's Mössbauer splittings were mostly 1.6 to 3 times too large."}, "notes": ["The gradients are for atoms at rest. Vzz is the tensor's principal value of largest size. A coupling is the size of eQVzz/h, for the isotope's tabulated quadrupole moment Q (Stone, IAEA, INDC(NDS)-0833, 2021). A site's number counts its element's sites in the structure's order.", "The gradients are those of the magnetic state, whose order, uneven filling of the orbitals or slight distortion can give a site a gradient or an asymmetry that the structure's symmetry forbids. Where it makes a site's atoms differ, the largest is given. An NQR line leaves out the hyperfine field of that order, which would split it.", "The remaining notes are on the crystal's structure and ground state.", "In our tests on five chlorides and bromides, the gap in r²SCAN with a U was up to 1.5 eV too narrow.", "r²SCAN+U+rVV10 can choose the wrong magnetic order, or give one to a crystal that really has none."], "caution": "Some of these results are doubtful; see the notes after them.", "structure": {"cell": {"a": 6.508, "b": 6.448, "c": 14.611, "beta": 100.38}, "sites": [["Fe", "2a", 0, 0.0054, 0], ["Se", "2a", 0.2778, 0.4242, 0.1637], ["Br", "2a", 0.1246, 0.3704, 0.765], ["Br", "2a", 0.3412, 0.1282, 1.0017], ["Br", "2a", 0.4726, 0.1954, 0.2712], ["Br", "2a", 0.5492, 0.3621, 0.6342], ["Br", "2a", 0.7789, 0.1488, 0.8703], ["Br", "2a", 0.9043, 0.1263, 0.1394], ["Br", "2a", 0.9779, 0.3573, 0.4922]], "relaxed_in": "r²SCAN+U+rVV10 (U = 2.5 eV on Fe)", "starting_structure": "a measured one from the Crystallography Open Database"}, "values": {"sites": {"Fe": {"Vzz_1e21_V_per_m2": 1.23, "asymmetry": 0.5}, "Se": {"Vzz_1e21_V_per_m2": -17.9, "asymmetry": 0.25}, "Br1": {"Vzz_1e21_V_per_m2": 80.8, "asymmetry": 0.03, "Vzz_axis": "towards a neighbouring Se", "isotope": "79Br", "quadrupole_coupling_size_MHz": 603, "highest_NQR_line_MHz": 302}, "Br2": {"Vzz_1e21_V_per_m2": 17.8, "asymmetry": 0.93, "Vzz_axis": "towards a neighbouring Fe", "isotope": "79Br", "quadrupole_coupling_size_MHz": 133, "highest_NQR_line_MHz": 75.5}, "Br3": {"Vzz_1e21_V_per_m2": 84.0, "asymmetry": 0.01, "Vzz_axis": "towards a neighbouring Se", "isotope": "79Br", "quadrupole_coupling_size_MHz": 627, "highest_NQR_line_MHz": 314}, "Br4": {"Vzz_1e21_V_per_m2": 78.3, "asymmetry": 0.02, "Vzz_axis": "towards a neighbouring Se", "isotope": "79Br", "quadrupole_coupling_size_MHz": 585, "highest_NQR_line_MHz": 292}, "Br5": {"Vzz_1e21_V_per_m2": 17.5, "asymmetry": 0.67, "Vzz_axis": "towards a neighbouring Fe", "isotope": "79Br", "quadrupole_coupling_size_MHz": 130, "highest_NQR_line_MHz": 69.9}, "Br6": {"Vzz_1e21_V_per_m2": -18.7, "asymmetry": 0.79, "Vzz_axis": "at 90° to its shortest bond (to Fe)", "isotope": "79Br", "quadrupole_coupling_size_MHz": 140, "highest_NQR_line_MHz": 76.7}, "Br7": {"Vzz_1e21_V_per_m2": 19.3, "asymmetry": 0.46, "Vzz_axis": "towards a neighbouring Fe", "isotope": "79Br", "quadrupole_coupling_size_MHz": 144, "highest_NQR_line_MHz": 74.3}}}, "ground_state": {"method": "r²SCAN+U+rVV10", "program": "dft", "energy_above_hull_meV_per_atom": 18, "magnetic_order": "antiferromagnetic"}, "notes_on_the_results": {"notes": ["By Löwdin's projections, Br1's p orbital along the axis of Vzz holds 1.21 electrons, and the two across it 1.93 each on average; Br3's p orbital along the axis of Vzz holds 1.19 electrons, and the two across it 1.94 each on average; Br4's p orbital along the axis of Vzz holds 1.23 electrons, and the two across it 1.93 each on average. These counts move charge from anions to cations, so they compare only between sites with like neighbours, and to about 0.03 electron. In our tests such counts followed large changes of a gradient, but not always those of about 10%.", "Where the asymmetry is near 1, Vzz's sign and axis say little."]}, "run_times": {"this_property": ["r²SCAN+U+rVV10 single point with electric field gradients (36 atoms, 36 k-points, spin-polarised): 3.2 min on 16 vCPUs (AMD EPYC).", "r²SCAN+U+rVV10 single point (36 atoms, 36 k-points, spin-polarised): 3.5 min on 16 vCPUs (AMD EPYC).", "Together these used 1.8 vCPU-hours."]}}